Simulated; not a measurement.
{"formula": "Hf6MoFe5", "space_group": "Cmmm", "property": "Bader charges", "method": {"name": "r²SCAN, with Bader's analysis of the density", "program": "our DFT code", "known_error": "In our tests on over 100 crystals, our DFT code's and VASP's mean charges of an element differed by 0.01 e in the median, and by about 0.3 e at most, in perchlorates, where our DFT code's match a calculation with all the electrons."}, "notes": ["Sites are numbered by element in the order of the structure's list, and are given only where an element's atoms differ by 0.05 e or more.", "A Bader charge is not an oxidation state: in a salt it's usually smaller, and in an alloy it also counts how the atoms share the space.", "Our own script averages the atoms' charges, and gives any maximum of the density on a bond between two like atoms of a non-metal or metalloid to those atoms.", "Electrons between the atoms, as in an electride, count as an atom's unless the density has a maximum there.", "The values leave out spin–orbit coupling.", "The remaining notes are on the crystal's structure and ground state.", "r²SCAN puts the magnetic metals Cr, Fe and Co too low in energy beside many of their compounds, so one that has been made can seem unstable, most of all where that element is among its competing phases.", "r²SCAN can give a metal moments that are too large, or that the real one lacks, and can choose the wrong order."], "structure": {"cell": {"a": 4.498, "b": 13.599, "c": 6.282}, "sites": [["Hf", "4k", 0, 0, 0.2524], ["Hf", "8n", 0, 0.3299, 0.2499], ["Mo", "2b", 0.5, 0, 0], ["Fe", "2c", 0.5, 0, 0.5], ["Fe", "4i", 0, 0.1685, 0], ["Fe", "4j", 0, 0.1668, 0.5]], "relaxed_in": "r²SCAN", "starting_structure": "a calculated one from the Alexandria database"}, "values": {"mean_charges_e": {"Hf": 1.23, "Mo": -1.22, "Fe": -1.23}, "charges_of_unlike_sites_e": {"Fe1": -1.08, "Fe2": -1.27, "Fe3": -1.25}, "mean_basin_volumes_Å3": {"Hf": 14.2, "Mo": 20.5, "Fe": 17.3}}, "ground_state": {"method": "r²SCAN", "program": "our DFT code", "energy_above_hull_meV_per_atom": 111, "magnetic_order": "ferrimagnetic"}, "run_times": {"this_property": ["Our DFT code, r²SCAN single point with Bader charges (12 atoms, 576 k-points, spin-polarised): 76 s on 16 vCPUs (AMD EPYC)."]}}